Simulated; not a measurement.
{"material": "amorphous Hf₅₈Sc₂₃Si₁₄Al₅ oxynitride with 50% N", "nominal_atomic_percent": {"Al": 2.01, "Hf": 23.31, "N": 29.9, "O": 29.9, "Sc": 9.24, "Si": 5.63}, "how_its_cells_were_made": "The learned potential PET-MAD-S 1.6 cooled 6 melts of about 98 atoms (starting temperature 4200 to 4500 K) at 93 to 99 K/ps, with its pressure corrected to DFT's, to 45% of their starting temperature, and then to 300 K in a few ps. VASP, in r²SCAN+rVV10 without spin, then relaxed each glass's atoms and volume at 0 K. Springs kept the hot anions from pairing. So fast a quench leaves more disorder than a real glass has, and the composition may really crystallise or unmix.", "cell": "Number 2 of 6. One cell's values scatter about the glass's.", "atoms_in_the_cell": {"Al": 2, "Hf": 22, "N": 29, "O": 29, "Sc": 9, "Si": 6}, "structure": {"method": "A learned potential's quench, last relaxed in r²SCAN+rVV10 by our DFT code.", "cubic_cell_side_angstrom": 10.654, "positions_angstrom": {"Al": [[10.3, 0.8, 4.05], [3.09, 2.23, 10.43]], "Hf": [[7.8, 1.02, 6.91], [3.68, 10.41, 8.29], [5.23, 9.32, 0.27], [4.43, 1.44, 5.62], [8.46, 3.44, 9.14], [1.76, 7.9, 8.2], [4.44, 7.29, 6.25], [7.51, 6.65, 9.18], [3.88, 5.77, 1.78], [9.9, 9.36, 6.72], [7.75, 2.31, 3.87], [6.4, 3.19, 0.73], [7.49, 7.8, 1.55], [3.57, 4.47, 5.25], [9.45, 9.25, 9.83], [0.48, 0.98, 8.87], [9.64, 8.16, 3.84], [0.07, 6.28, 0.11], [6.46, 5.48, 3.38], [4.31, 1.08, 2.57], [1.85, 2.82, 3.29], [10.61, 3.07, 5.86]], "N": [[9.24, 0.24, 8.26], [0.54, 6.73, 3.95], [8.72, 7.65, 5.61], [0.81, 5.8, 8.75], [8.85, 7.13, 0.02], [0.98, 9.83, 8.05], [2.67, 5.99, 6.17], [5.33, 6.99, 2.4], [10.63, 5.1, 1.88], [5.36, 5.51, 5.15], [4.58, 3.49, 7.0], [2.85, 2.17, 1.57], [0.69, 7.73, 6.46], [10.34, 3.0, 7.97], [6.28, 1.66, 2.2], [9.16, 1.55, 5.46], [2.98, 8.05, 4.54], [3.44, 8.47, 9.87], [4.79, 2.87, 9.74], [8.16, 2.24, 0.12], [8.14, 6.63, 3.07], [10.43, 3.08, 3.6], [2.6, 4.92, 3.25], [7.06, 2.77, 7.83], [3.42, 8.78, 7.17], [5.94, 7.45, 10.24], [4.13, 10.62, 4.31], [10.51, 9.76, 4.78], [1.97, 3.21, 9.36]], "O": [[1.89, 3.17, 5.46], [3.97, 2.64, 4.04], [5.91, 8.31, 5.05], [2.84, 0.8, 6.71], [6.25, 9.51, 2.06], [7.18, 4.77, 10.11], [10.15, 4.21, 10.25], [1.91, 6.77, 1.45], [7.65, 4.18, 4.77], [7.59, 9.74, 6.47], [9.1, 7.98, 8.24], [0.69, 8.2, 10.21], [0.06, 0.08, 10.65], [6.47, 1.64, 5.24], [10.08, 4.91, 5.7], [7.62, 9.61, 10.56], [5.3, 4.38, 2.03], [5.13, 0.1, 9.74], [2.5, 0.6, 9.8], [7.92, 3.9, 2.34], [4.34, 6.35, 8.19], [5.3, 0.94, 7.5], [9.06, 1.13, 2.73], [3.79, 5.68, 10.42], [3.67, 9.9, 1.6], [6.5, 7.36, 7.27], [1.44, 0.9, 3.91], [8.2, 5.27, 7.78], [8.94, 9.1, 2.18]], "Sc": [[9.64, 3.2, 1.49], [9.85, 6.34, 7.01], [4.64, 8.75, 3.47], [2.25, 9.96, 5.28], [2.0, 9.61, 0.35], [9.48, 5.07, 3.74], [3.5, 4.46, 8.65], [6.64, 4.52, 6.49], [7.78, 0.35, 1.4]], "Si": [[0.61, 4.09, 8.97], [5.41, 2.49, 8.18], [7.2, 8.22, 6.06], [4.39, 7.04, 9.67], [1.27, 5.86, 2.68], [1.71, 7.07, 5.22]]}}, "density": {"method": "The volume that VASP's r²SCAN+rVV10 gave after the learned potential's quench.", "known_error": "It was 4% from the measured density (root mean square) in 45 oxide glasses and dense films.", "g_per_cm3": 7.45}, "thermal_conductivity": {"method": "Calculated by the harmonic theory of Allen and Feldman, in r²SCAN+rVV10 without spin, by our plane-wave PAW DFT code. That relaxed the cell's atoms again at its volume, to 0.003 eV/Å, and found its force constants by perturbation theory, at 500 eV and Γ. They were interpolated to 4×4×4 wavevectors, with the long-ranged forces of the Born charges. A mode's diffusivity sums its couplings to the others by the heat flux, and we gave that sum's delta function a Gaussian's standard deviation of 1.3 meV, which is four spacings of the lower half of the modes. The modes have Bose–Einstein statistics, and the structure is frozen at every temperature. Anharmonicity, the long free paths of sound waves, any electrons' heat and a film's interfaces are left out.", "known_error": "It usually reads low, and it failed its check on films. For about 55 bulk oxide glasses at room temperature, it gave a median 0.8 of the measured value, and 0.65 to 1.1 for eight in ten. About a quarter of those were measured as diffusivities, which we multiplied by our own heat capacities. For 19 oxide and nitride films the median was 0.8 too, but that range was 0.5 to 1.6, and it predicted the changes between one laboratory's films no better than assuming none. In–Zn and In–Ga–Zn oxides read 0.45 to 0.75, and no oxide of Hf or Zr could be checked. Other temperatures are nearly unchecked, and the cold values can be much lower still, as Si₃N₄'s was at 100 K.", "at_300_k_w_per_m_k": 0.769, "along_x_y_and_z_at_300_k_w_per_m_k": [0.73, 0.793, 0.783], "by_temperature_w_per_m_k": {"100 K": 0.364, "150 K": 0.509, "200 K": 0.622, "250 K": 0.707, "300 K": 0.769, "400 K": 0.848, "500 K": 0.893, "600 K": 0.92}}, "dielectric_response": {"method": "Perturbation theory in r²SCAN+rVV10 by our DFT code, on a shifted 2×2×2 mesh, with the ions' part from the harmonic modes at Γ. One soft mode can dominate that part in a cell.", "known_error": "These weren't themselves checked against measurements. In 356 oxide cells both constants were a median 2% above those of a method in VASP, whose static constant erred by about 25% against measured oxides. That one was 1.6 to 1.8 times too high for five of nine films with much La or Zr, and only 0.4 to 0.6 of the four highest measured constants, those of Nb₂O₅, SrTa₂O₆, LaLuO₃ and a bismuth borate.", "electronic_dielectric_constant": 5.4, "static_dielectric_constant": 19.9, "mean_born_charges_e": {"Al": 2.97, "Hf": 4.66, "N": -3.07, "O": -2.52, "Sc": 3.76, "Si": 3.29}}, "run_times": ["r²SCAN+rVV10 relaxation, perturbation theory with a field and Allen–Feldman sums in our DFT code (97 atoms): 722 s on 16 vCPUs (AMD EPYC)."]}